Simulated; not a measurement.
{"formula": "Na2In2B2P4O16(OH)2", "space_group": "P2_1/c", "property": "spin–orbit splittings at the band edges", "method": {"name": "r²SCAN with spin–orbit coupling", "program": "dft", "known_error": "In our tests on 11 semiconductors with no atom heavier than tellurium, r²SCAN's split-off energies were typically 5% under the measured ones (in Carrier and Wei, arXiv:cond-mat/0403409), while its gaps are usually too narrow, and its spin splittings have had only one test against measurement (Sakano et al., arXiv:1205.3005)."}, "notes": ["The bands, and so the gap, were made self-consistent with spin–orbit coupling, with no atom moved.", "The crystal has an inversion, which with time reversal keeps every level twofold, so no band's spins are split.", "Coordinates of k are in the reciprocal axes of the conventional cell.", "The remaining notes are on the crystal's structure and ground state.", "The gap in r²SCAN is typically 20 to 30% too narrow, by our tests."], "structure": {"cell": {"a": 5.156, "b": 16.977, "c": 9.001, "beta": 121.87}, "sites": [["Na", "4e", 0.0162, 0.1685, 0.1583], ["In", "4e", 0.4883, 0.6594, 0.8096], ["H", "4e", 0.6297, 0.4914, 0.1559], ["B", "4e", 0.3534, 0.5237, 0.2435], ["P", "4e", 0.2451, 0.6684, 0.0875], ["P", "4e", 0.2604, 0.0901, 0.9239], ["O", "4e", 0.0164, 0.6392, 0.6271], ["O", "4e", 0.0489, 0.1991, 0.5724], ["O", "4e", 0.1581, 0.5873, 0.1318], ["O", "4e", 0.1638, 0.0197, 0.7923], ["O", "4e", 0.3593, 0.7201, 0.2492], ["O", "4e", 0.3616, 0.0558, 0.107], ["O", "4e", 0.4496, 0.0291, 0.6506], ["O", "4e", 0.5012, 0.658, 0.0497], ["O", "4e", 0.52, 0.1346, 0.9287]], "relaxed_in": "r²SCAN", "starting_structure": "a calculated one from the Materials Project"}, "values": {"r²SCAN_gap_without_the_coupling_eV": 5.11, "r²SCAN_gap_with_the_coupling_eV": 5.11, "valence_top_at": "near k = (0.42, 0, −0.33)", "conduction_bottom_at": "Γ", "valence_spin_splitting_meV": 0, "valence_spin_splitting_coefficient_α_eV_Å": 0, "conduction_spin_splitting_meV": 0, "conduction_spin_splitting_coefficient_α_eV_Å": 0}, "ground_state": {"method": "r²SCAN", "program": "dft", "energy_above_hull_meV_per_atom": 0, "magnetic_order": "none"}, "notes_on_the_results": {"notes": ["Without the coupling, neither edge is a threefold level that lies clear of the other bands, so no split-off energy is given."]}, "run_times": {"this_property": ["r²SCAN+SOC single point with band energies (60 atoms, 18 k-points, with a search for the band edges over many further k-points): 62 s on 16 vCPUs (Intel Xeon)."]}}